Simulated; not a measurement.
{"formula": "ZrNi3", "space_group": "P6_3/mmc", "property": "phonon-limited electrical resistivity", "method": {"name": "Harmonic phonons and their coupling to the electrons by linear response in r²SCAN, without spin–orbit coupling, and then the Boltzmann equation, whose result our own script scales to the converged plasma energy", "program": "dft", "known_error": "In our tests it gave 0.35 to 1.6 times the measured resistivities of 37 compounds, and typically 0.85 times."}, "notes": ["The mesh of phonons stands for a supercell 13 Å wide. The electrons' smearing of 0.4 eV, with which the phonons were calculated, can hide a weak charge-density wave. For the sums over the Fermi surface, the phonons and their coupling were interpolated onto a much denser mesh.", "The resistivity that is given without an axis is the inverse of the conductivity's mean over directions, the mean free path is a mean too, and the plasma energy a root mean square.", "In our tests on 20 superconductors, λ in r²SCAN was typically 1.5 times the value inferred from experiment."], "caution": "Some of these results are doubtful; see the notes after them.", "values": {"resistivity_300K_microohm_cm": 22, "resistivity_by_axis_300K_microohm_cm": {"a": 26, "c": 16}, "resistivity_rise_300K_percent_per_K": 0.38, "resistivity_77K_microohm_cm": 2.7, "resistivity_of_8nm_wire_along_best_of_three_axes_300K_microohm_cm": null, "current_weighted_mean_free_path_300K_nm": 41, "drude_lifetime_300K_fs": 39, "electronic_thermal_conductivity_by_wiedemann_franz_300K_W_per_m_K": 34, "plasma_energy_eV": 2.4, "plasma_energy_by_axis_eV": {"a": 2.1, "c": 2.9}, "root_mean_square_fermi_speed_1e6_m_per_s": 0.23, "states_of_both_spins_at_fermi_level_per_eV_per_atom": 0.51, "electron_phonon_coupling_lambda": 0.15, "transport_electron_phonon_coupling": 0.18, "phonon_energy_below_which_half_of_the_transport_coupling_lies_meV": 23, "phonon_energy_below_which_half_of_the_resistivity_at_77K_lies_meV": 18}, "structure": {"cell": {"a": 5.269, "c": 4.267}, "sites": [["Zr", "2c", "1/3", "2/3", 0.25], ["Ni", "6h", 0.8448, 0.6896, 0.25]], "relaxed_in": "r²SCAN", "starting_structure": "a measured one from the Crystallography Open Database"}, "ground_state": {"method": "r²SCAN", "program": "dft", "energy_above_hull_meV_per_atom": 0, "magnetic_order": "none"}, "notes_on_the_results": {"notes": ["The density of states is averaged over much less than 0.1 eV, and a mean over that range differs from it.", "In μΩ cm, the resistivity is 1207 times the transport coupling, λ_tr, over the square of the plasma energy in eV, times 0.94 for how fully 300 K excites the phonons, and times 0.61 for the rest: the current favours the states that scatter least, and the bands change within kT of the Fermi level. The rise with temperature and the value at 77 K are by Ziman's formula, which at 77 K lay 10 to 80% above the full Boltzmann equation in our tests.", "A square wire 8 nm wide along c, the best of three directions at right angles, would have 44.4 μΩ cm, if its walls scatter every electron diffusely. That isn't converged, so it isn't among the values.", "The mean free path isn't scaled to the converged plasma energy, and its convergence with the mesh for the Fermi surface wasn't checked. With an eighth of the points on the mesh for the Fermi surface, the resistivity comes out 10% higher, and changes by up to 11% along single directions, and the wire's differs by 37%. That is usually mostly the coarser mesh's own error, and no error bar. The density of states on the mesh for the Fermi surface is 4% above the converged one, so λ is probably about as much too high. The figure that is given for the states at the Fermi level is the converged one, and not the mesh's. The phonons' own mesh wasn't refined. The phonons were calculated directly at none of the wavevectors that would double the primitive cell, so an instability there could be missed.", "The Fermi level lies on a narrow peak, where the density of states is 74% above its mean over about 0.2 eV either way. The smeared phonons don't feel that peak, and scattering would wash it out, so λ may be too high."]}, "run_times": {"this_property": ["r²SCAN single point, 2 runs (8 atoms): 6 s (150 k-points) and 13 s (1,200 k-points) on 4 vCPUs (AMD EPYC).", "r²SCAN relaxation (8 atoms, 441 k-points, 3 steps): 11 s on 4 vCPUs (AMD EPYC).", "r²SCAN DFPT electron–phonon coupling with its ground state, Boltzmann resistivity and Eliashberg equations (8 atoms, 9×9×9 k-mesh, 3×3×3 q-mesh, 20×20×20 fine k- and q-mesh): 2.0 h on 60 vCPUs (Intel Xeon).", "Together these used 121 vCPU-hours."]}}